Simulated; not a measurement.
{"reaction": "SiCl3(OiPr) → SiCl2(OiPr) + Cl", "what": "Loss of Cl from trichloro(isopropoxy)silane as a radical, in the gas", "ligands": {"OiPr": "isopropoxo"}, "about": "Each species is calculated as one uncharged molecule in vacuum, in its lowest form found, whatever its form in a real solid, liquid or vapour. Molecules are chosen to fill series, and some have never been made.", "series": ["Loss of Cl from MCl3(OiPr) as a radical, in the gas", "Loss of X from Si(OiPr)X3 as a radical, in the gas", "Loss of Cl from SiCl3Z as a radical, in the gas", "Loss of Cl from SiClₙ(OiPr)₄₋ₙ as a radical, in the gas"], "method": {"program": "The DFT code, in Gaussian basis sets, with all electrons and scalar relativity (X2C).", "structures": "Shapes, conformers and spins were searched with the learned potential OrbMol-v2. The lowest few of each spin were then relaxed in PBE0-D3(BJ), which also gave the harmonic vibrations. That used x2c-TZVPPall on C and H, and the energies' basis on other atoms.", "energies": "Single points on those structures, each with a search for lower electronic states, in x2c-TZVPPall (quadruple zeta from K on) with added diffuse functions, and with no counterpoise correction. Open shells are unrestricted, and so is a singlet where that lowers it. Each species has the spin that is lowest in ωB97M-V, which is the main method. ωB97M(2) is a double hybrid.", "CCSD(T)": "On restricted Hartree–Fock orbitals, in x2c-TZVPPall, plus MP2's change on going to x2c-QZVPPall with added diffuse functions. Hf to Hg instead have cc-pwCVTZ-PP and cc-pwCVQZ-PP, with core potentials. The valence is correlated, with any shells just under it, and the rest is frozen. It isn't extrapolated to a complete basis.", "thermal_terms": "An ideal gas at 1 bar, of rigid rotors with PBE0-D3(BJ)'s unscaled harmonic vibrations. The entropy of modes under about 100 cm⁻¹ is damped by Grimme's formula. Only one conformer counts, so entropies and free energies of floppy molecules are rough. All the methods share these terms, and the spin–orbit shift.", "charges_and_bond_orders": "Intrinsic charges and spin populations come from the DFT code's own form of intrinsic atomic orbitals, and bond orders are Wiberg–Mayer indices in similar orbitals.", "spin_orbit_coupling": "Only degenerate radicals' first-order lowering is counted, from their PBE0 orbitals, or for a free atom from the DFT code's built-in PBE atom."}, "check_against_measurements": "On 36 measured main-group bond enthalpies (nearly all to H, halogens or alkyls, and none of them to Ga or In), ωB97M-V is off by a mean of 10 kJ/mol (3.1%), and passes the marks that were set beforehand. Its changes between like molecules are 18% off, and 40 of the 40 clear ones have the right sign. The other methods' mean errors are PBE0-D3(BJ) 4.7% on 39, r²SCAN-D4 5.4% on 39, ωB97M(2) 3.3%, CCSD(T) 3.3% on 38. Cases that the two ωB97M functionals were probably fitted to don't count for those.", "check_of_the_search": "Of 139 random reactions that were searched again, with 2.5 times the effort and other random starts, 0 of 263 species and 2 of 32 saddles came out over 4 kJ/mol lower. The largest fall in a barrier was 41 kJ/mol (13%). The reaction enthalpies moved by a mean of 0.1 kJ/mol (0.04%). That leaves out 1 whose repeat hadn't ended.", "products_less_reactants": {"enthalpy_at_298_K_kJ_per_mol": {"ωB97M-V": 477.8, "PBE0-D3(BJ)": 457.9, "r²SCAN-D4": 456.4, "ωB97M(2)": 472.9, "CCSD(T)": 467.5}, "agreement": "The 5 values agree on its sign. They span 21 kJ/mol, or 4% of ωB97M-V's.", "its_parts_kJ_per_mol": {"ωB97M-V electronic energy": 485.2, "spin–orbit shift": -3.7, "PBE0-D3(BJ) zero-point energy": -6.5, "heating to 298 K": 2.8}, "PBE0-D3(BJ)_entropy_at_298_K_J_per_mol_K": 149, "ωB97M-V_Gibbs_energy_at_1_bar_kJ_per_mol": {"298 K": 433, "500 K": 403, "700 K": 372}, "D3(BJ)_dispersion's_part_of_PBE0's_value_kJ_per_mol": 7.9}, "the_broken_bond_in_PBE0-D3(BJ)": {"ligand": "Cl", "distances_Å": {"Si–Cl": 2.036}, "bond_order": 0.88, "relaxed_force_constant_N_per_m": 288, "ligand's_intrinsic_charge_e": -0.31, "ligand's_Bader_charge_e": -0.76, "electronic_energy_to_part_the_unrelaxed_fragments_kJ_per_mol": 467, "their_relaxation_afterwards_kJ_per_mol": {"the rest": -3, "the ligand": 0}}, "ceilings_on_the_rate": {"method": "A rough ceiling, as no path was searched: the equilibrium constant, times the rate at which the two products would rejoin if every collision of hard spheres 5 Å across did so, and at most kT/h. A barrier to rejoining, a change of spin or the need to line up makes the real rate lower, perhaps by powers of ten. It's the forward rate alone, in the high-pressure limit, so a small molecule at a reactor's pressure can be far slower, and a surface far faster. The rates aren't checked against measurements, and an error of 10 kJ/mol changes one 8-fold at 300 °C. The methods share their entropies, whose error can be tenfold too, and isn't in the spread.", "200 °C": {"log10_of_the_rate_per_s": {"ωB97M-V": -35.1, "PBE0-D3(BJ)": -32.9, "r²SCAN-D4": -32.7, "ωB97M(2)": -34.5, "CCSD(T)": -33.9}, "spread_across_methods_in_powers_of_ten": 2.4, "in_ωB97M-V": {"set_by": "the products' parting", "ΔH_kJ_per_mol": 478, "log10_of_the_prefactor_of_exp(−ΔH/RT)_per_s": 17.7}}, "300 °C": {"log10_of_the_rate_per_s": {"ωB97M-V": -25.9, "PBE0-D3(BJ)": -24.1, "r²SCAN-D4": -23.9, "ωB97M(2)": -25.4, "CCSD(T)": -24.9}, "spread_across_methods_in_powers_of_ten": 2.0, "in_ωB97M-V": {"set_by": "the products' parting", "ΔH_kJ_per_mol": 478, "log10_of_the_prefactor_of_exp(−ΔH/RT)_per_s": 17.7}}, "400 °C": {"log10_of_the_rate_per_s": {"ωB97M-V": -19.4, "PBE0-D3(BJ)": -17.9, "r²SCAN-D4": -17.8, "ωB97M(2)": -19.1, "CCSD(T)": -18.6}, "spread_across_methods_in_powers_of_ten": 1.7, "in_ωB97M-V": {"set_by": "the products' parting", "ΔH_kJ_per_mol": 478, "log10_of_the_prefactor_of_exp(−ΔH/RT)_per_s": 17.7}}}, "species": [{"species": "SiCl3(OiPr)", "name": "trichloro(isopropoxy)silane", "formula": "C3H7Cl3OSi", "spin": "singlet", "starts_relaxed": {"by the learned potential": 24, "by DFT, until clearly higher": 3}, "in_PBE0-D3(BJ)": {"bonds_to_the_centre": [{"ligand": "Cl", "count": 1, "distances_Å": {"Si–Cl": 2.019}, "bond_order": 0.92, "relaxed_force_constant_N_per_m": 312, "ligand's_intrinsic_charge_e": -0.29}, {"ligand": "Cl", "count": 2, "distances_Å": {"Si–Cl": 2.036}, "bond_order": 0.88, "relaxed_force_constant_N_per_m": 288, "ligand's_intrinsic_charge_e": -0.31}, {"ligand": "OiPr", "count": 1, "distances_Å": {"Si–O": 1.604}, "bond_order": 0.81, "relaxed_force_constant_N_per_m": 538, "ligand's_intrinsic_charge_e": -0.4}], "angles_degrees": {"Cl–Si–Cl": [107, 110], "Cl–Si–O": [108, 111]}, "centre's_charge_e": {"intrinsic": 1.32, "Bader": 3.06}, "dipole_moment_D": 2.27, "highest_filled_level_eV": -8.84, "orbital_gap_eV": 8.41, "zero_point_energy_kJ_per_mol": 275.1, "entropy_at_298_K_J_per_mol_K": 432, "strongest_harmonic_infrared_bands_[cm⁻¹,km/mol]": [[598, 190], [630, 196], [1088, 341], [1138, 116], [3141, 62]], "atoms_Å": "Si 0.000 0.000 0.000; Cl -0.931 0.906 -1.546; Cl -0.196 1.131 1.682; Cl 1.992 -0.160 -0.392; C 0.220 -3.638 0.498; C -0.284 -2.398 1.197; C -1.479 -2.654 2.084; O -0.673 -1.444 0.190; H 1.075 -3.403 -0.137; H 0.528 -4.385 1.231; H -0.569 -4.064 -0.124; H 0.526 -1.967 1.798; H -1.223 -3.373 2.864; H -2.304 -3.059 1.495; H -1.813 -1.731 2.560"}}, {"species": "SiCl2(OiPr)", "name": "dichloro(isopropoxo)silicon", "formula": "C3H7Cl2OSi", "spin": "doublet", "⟨S²⟩_in_ωB97M-V": 0.752, "starts_relaxed": {"by the learned potential": 32, "by DFT, until clearly higher": 3}, "in_PBE0-D3(BJ)": {"bonds_to_the_centre": [{"ligand": "Cl", "count": 1, "distances_Å": {"Si–Cl": 2.066}, "bond_order": 0.92, "relaxed_force_constant_N_per_m": 247, "ligand's_intrinsic_charge_e": -0.32}, {"ligand": "Cl", "count": 1, "distances_Å": {"Si–Cl": 2.048}, "bond_order": 0.96, "relaxed_force_constant_N_per_m": 266, "ligand's_intrinsic_charge_e": -0.29}, {"ligand": "OiPr", "count": 1, "distances_Å": {"Si–O": 1.621}, "bond_order": 0.88, "relaxed_force_constant_N_per_m": 474, "ligand's_intrinsic_charge_e": -0.39}], "angles_degrees": {"Cl–Si–Cl": [110], "Cl–Si–O": [107, 110]}, "centre's_charge_e": {"intrinsic": 1.0, "Bader": 2.28}, "centre's_intrinsic_spin_population": 0.72, "dipole_moment_D": 2.63, "highest_filled_level_eV": -6.48, "orbital_gap_eV": 3.68, "zero_point_energy_kJ_per_mol": 268.7, "entropy_at_298_K_J_per_mol_K": 416, "strongest_harmonic_infrared_bands_[cm⁻¹,km/mol]": [[498, 51], [581, 183], [1058, 238], [1149, 187], [3142, 48]], "atoms_Å": "Si 0.000 0.000 0.000; Cl 0.097 -0.996 1.808; Cl -0.962 -1.163 -1.385; C 2.464 2.079 0.699; C 2.652 0.674 0.170; C 3.837 0.550 -0.758; O 1.495 0.260 -0.569; H 1.610 2.134 1.378; H 3.351 2.398 1.249; H 2.298 2.775 -0.125; H 2.772 -0.018 1.011; H 4.757 0.807 -0.230; H 3.924 -0.469 -1.135; H 3.724 1.226 -1.608"}}, {"species": "Cl", "name": "chlorine atom", "formula": "Cl", "smiles": "[Cl]", "spin": "doublet", "⟨S²⟩_in_ωB97M-V": 0.752}], "run_times": ["search over shapes, conformers and spins, with the learned potential OrbMol-v2, 2 runs (14 to 15 atoms): 41 to 61 s each on 4 vCPUs (AMD EPYC).", "PBE0-D3(BJ) relaxations and vibrations, in the DFT code, 2 runs (14 to 15 atoms): 217 to 242 s each on 8 vCPUs (AMD EPYC).", "single points in four functionals, with PBE0's charges and bond orders, in the DFT code, 2 runs (14 to 15 atoms): 56 to 97 s each on 8 vCPUs (AMD EPYC).", "PBE0-D3(BJ) relaxations and vibrations, in the DFT code (1 atoms): 5 s on 4 vCPUs (Intel Xeon).", "single points in four functionals, with PBE0's charges and bond orders, in the DFT code (1 atoms): 7 s on 4 vCPUs (Intel Xeon).", "CCSD(T) in a triple-zeta basis, and MP2 in a quadruple-zeta one, in the DFT code, 2 runs (14 to 15 atoms): 285 to 729 s each on 16 vCPUs (AMD EPYC).", "CCSD(T) in a triple-zeta basis, and MP2 in a quadruple-zeta one, in the DFT code (1 atoms): 4 s on 4 vCPUs (AMD EPYC).", "PBE0-D3(BJ) single points of the two unrelaxed fragments, in the DFT code (14 atoms): 9 s on 4 vCPUs (AMD EPYC)."]}